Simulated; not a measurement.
{"formula": "La2Ni3PdGe4", "space_group": "P-4m2", "property": "plasma frequency and Fermi velocity", "method": {"name": "r²SCAN", "program": "The DFT code and BoltzTraP2 26.3.1", "known_error": "In our tests on 28 metals, its plasma frequencies missed the measured ones by 13% in the median and were mostly too high, most of all in the magnets Fe and FeSn, at 1.7 and 2.6 times the measured."}, "notes": ["BoltzTraP2 interpolated the bands from 300 irreducible k-points. The sums over the Fermi surface are at 300 K, without spin–orbit coupling. The plasma frequency is Drude's, unscreened. All electrons are taken to have one mean free path λ, which isn't calculated. Correlations that make electrons heavier are left out."], "values": {"plasma_frequency_eV": 4.16, "rms_fermi_velocity_1e5_m_per_s": 4.35, "resistivity_times_mean_free_path_1e-16_ohm_m2": 12.9, "lowest_plasma_frequency_eV": 2.79, "highest_plasma_frequency_eV": 4.7, "resistivity_times_mean_free_path_along_best_axis_1e-16_ohm_m2": 10.3, "resistivity_times_mean_free_path_along_worst_axis_1e-16_ohm_m2": 25.8}, "structure": {"cell": {"a": 4.24, "c": 9.8}, "sites": [["La", "2g", 0, 0.5, 0.2553], ["Ni", "1a", 0, 0, 0], ["Ni", "2g", 0, 0.5, 0.6184], ["Pd", "1b", 0.5, 0.5, 0], ["Ge", "1c", 0.5, 0.5, 0.5], ["Ge", "1d", 0, 0, 0.5], ["Ge", "2g", 0, 0.5, 0.8651]], "relaxed_in": "r²SCAN", "starting_structure": "a calculated one from the Alexandria database"}, "ground_state": {"method": "r²SCAN", "program": "dft", "energy_above_hull_meV_per_atom": 10, "magnetic_order": "none"}, "notes_on_the_results": {"notes": ["The plasma frequency is 4.70 eV in the ab plane and 2.79 along c, with a root mean square of 4.16. On their own k-mesh, these sums have 0.62 states per eV and atom at the Fermi level.", "The resistivity times λ is 10.3 × 10⁻¹⁶ Ω m² in the ab plane and 25.8 along c, with a harmonic mean of 12.9."]}, "run_times": {"this_property": ["r²SCAN single point with band energies (10 atoms, 256 k-points, bands at 56 k-points): 60 s on 4 vCPUs (AMD EPYC).", "r²SCAN single point with band energies, 4 runs (10 atoms, 256 k-points): from 13 s (bands at 126 k-points) to 29 s (bands at 320 k-points) on 16 vCPUs (AMD EPYC), summing to 89 s.", "BoltzTraP2, band interpolation and Boltzmann transport, 3 runs (10 atoms, 7 bands): from 3 s (56 irreducible k-points) to 4 s (300 irreducible k-points) on 4 vCPUs (AMD EPYC), summing to 11 s.", "Together these used 28 vCPU-minutes."]}}